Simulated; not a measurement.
{"formula": "Ba2GaBiSb", "space_group": "Pmmn", "property": "band gap", "method": {"name": "HSE06, without phonons or spin–orbit coupling, but for the values that name the coupling", "program": "dft", "known_error": "In our tests HSE06 closed several narrow gaps, of up to 0.3 eV, and an optical one of 0.75 eV. A zero can also be false where the real crystal has a lower symmetry."}, "values": {"band_gap_eV": 0.0, "band_gap_with_spin_orbit_eV": 0.0}, "structure": {"origin_choice": 2, "cell": {"a": 5.051, "b": 9.007, "c": 8.312}, "sites": [["Ba", "4e", 0.25, 0.0017, 0.2318], ["Ga", "2a", 0.25, 0.25, 0.5779], ["Bi", "2b", 0.25, 0.75, 0.5734], ["Sb", "2a", 0.25, 0.25, 0.8942]], "relaxed_in": "r²SCAN+rVV10", "starting_structure": "a calculated one from the Alexandria database"}, "ground_state": {"method": "r²SCAN+rVV10", "program": "dft", "energy_above_hull_meV_per_atom": 66, "band_gap_eV": 0.0, "band_gap_with_spin_orbit_eV": 0.0, "magnetic_order": "none"}, "notes_on_the_results": {"notes": ["When HSE06 is made self-consistent with spin–orbit coupling, there is still no gap.", "The remaining notes are on the crystal's structure and ground state.", "The crystal's relaxation began in space group P2_1/m with 10 atoms in the primitive cell, and ended within 0.03 Å of the higher symmetry of space group Pmmn."]}, "run_times": {"this_property": ["HSE06 single point with band energies (10 atoms, 48 k-points, bands at 11 k-points): 35 s on 32 vCPUs (AMD EPYC).", "r²SCAN+SOC single point with band energies (10 atoms, 72 k-points, with a search for the band edges over many further k-points): 22 s on 16 vCPUs (AMD EPYC).", "HSE06+SOC single point with band energies (10 atoms, 48 k-points, bands at 2 k-points): 2.8 min on 32 vCPUs (AMD EPYC).", "r²SCAN single point (10 atoms, 24 k-points): 10 s on 4 vCPUs (AMD EPYC).", "r²SCAN single point (10 atoms, 224 k-points): 11 s on 16 vCPUs (AMD EPYC).", "r²SCAN single point with band energies (10 atoms, 128 k-points, bands at 192 k-points): 18 s on 16 vCPUs (AMD EPYC).", "Together these used 2.0 vCPU-hours."]}}